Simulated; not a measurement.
{"formula": "InGa3O6", "space_group": "Cm", "property": "vacancy", "of": {"defect": "O vacancy", "charge": 0}, "method": {"name": "r²SCAN supercell, relaxed in a fixed cell", "program": "dft", "known_error": "In 25 pure metals the vacancy's energy was 0.3 eV from the measured one on average and up to 1.1 eV off, and O's in twelve oxides 0.8 eV and up to 1.9; no alloy or metallic compound was checked, and of magnetic compounds only two oxides, whose O vacancies were 0.3 and 0.9 eV too high."}, "notes": ["Only the neutral defect was calculated, though in a crystal with a gap a charged one may cost less.", "An element's sites are numbered in the order in which the structure lists them.", "The remaining notes are on the crystal's structure and ground state.", "The gap of an oxide of Zn, Cd, In or tetravalent Sn in r²SCAN is often half the real one."], "caution": "The crystal's structure or ground state is in some doubt; see the notes after the results.", "values": {"formation_energy_with_its_atom_put_in_its_element_eV": null, "element_as": null, "change_of_net_moment_muB": null}, "structure": {"cell": {"a": 11.506, "b": 3.174, "c": 6.763, "beta": 109.02}, "sites": [["In", "2a", 0, 0, 0], ["Ga", "2a", 0.2506, 0, 0.656], ["Ga", "2a", 0.4943, 0, 0.5226], ["Ga", "2a", 0.7876, 0, 0.2452], ["O", "2a", 0.3602, 0, 0.9164], ["O", "2a", 0.3065, 0, 0.4133], ["O", "2a", 0.6669, 0, 0.5822], ["O", "2a", 0.6329, 0, 0.074], ["O", "2a", 0.9572, 0, 0.291], ["O", "2a", 0.9924, 0, 0.6826]], "relaxed_in": "r²SCAN", "starting_structure": "a calculated one from the Alexandria database"}, "ground_state": {"method": "r²SCAN", "program": "dft", "energy_above_hull_meV_per_atom": 96, "magnetic_order": "none"}, "notes_on_the_results": {"notes": ["Its energy isn't settled. Of the 61 atoms over 5.1 Å away, it moves 3 by more than the 0.5 Å that is allowed. The largest such move is O's 0.67 Å, so the supercell may be too small for it, or the crystal unstable. In a supercell of 100 atoms that repeats every 10.8 Å, the calculation gave 3.62 eV for the vacancy on O6, against O₂ molecules. Relaxed again without the vacancy, the supercell stays 0.13 eV above the undistorted crystal, so the vacancy is set against the undistorted one, with only 0.05 eV taken off for that. A lone vacancy's energy in this crystal may be very different, so nothing here counts as a value. A learned potential (PET-OMat) gave DFT its first guess.", "The remaining notes are on the crystal's structure and ground state.", "The crystal's relaxation moved far from the starting structure."]}, "run_times": {"this_property": ["The learned potential PET-OMat, relaxations of a supercell with a vacancy (99 atoms, 6 defect positions): 3.3 min on 16 vCPUs (Intel Xeon).", "r²SCAN relaxation in a fixed cell, 13 runs (9 k-points): from 57 s (99 atoms, 8 steps) to 2.5 min (99 atoms, 17 steps) on 16 vCPUs (AMD EPYC), summing to 19 min.", "r²SCAN single point, 32 runs: from 26 s (99 atoms, 9 k-points) to 79 s (99 atoms, 9 k-points, spin-polarised) on 16 vCPUs (AMD EPYC), summing to 30 min.", "r²SCAN single point, 2 runs (10 atoms): 10 s (90 k-points) and 11 s (180 k-points) on 4 vCPUs (AMD EPYC).", "Together these used 14 vCPU-hours.", "Its runs, timed or not, include those on the perfect crystal, but not any shared ones behind its element's energy."]}}